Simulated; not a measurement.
{"step": "Mo((CH3)3CN)* → Mo* + (CH3)3CN*", "face": "Mo(111)", "about": "Part of a network of reactions for the thermal atomic layer deposition of Mo on itself. The slab was cut from the crystal at rev-vdW-DF2's lattice (a = 3.149 Å), and is 9.7 Å thick, with its lowest 50% of atoms held. In rev-vdW-DF2 its surface energy is 8% above that of the lowest face that was tried, (110). In rev-vdW-DF2's tests of this slab with Cl, CO and an adatom, a finer k-mesh than the energies' moved an energy of adsorption by up to 0.03 eV (1.5%), a wider cell (where the site was the same) by 0.010 eV (0.6%), and more held layers by 0.06 eV (3.7%), where the percentages are of those energies' mean size.", "method": "Plane-wave PAW DFT in our DFT code. rev-vdW-DF2 made the structures and vibrations, from starts that learned potentials proposed, and r²SCAN+rVV10, optB88-vdW and RPBE are single points on those structures. optB88-vdW is close kin to rev-vdW-DF2, so their agreement shows little, and RPBE has no dispersion, so it binds large fragments too weakly. A star marks what is adsorbed. Each fragment is alone in its cell on a clean face, where a film that grows is crowded and rough. Energies are electronic, with no zero-point energy unless they say so. The slab is Mo84, with its lowest 42 atoms held, in a cell of 1.20 nm² by 27.5 Å, with a dipole correction. Its k-mesh is 2×2 shifted for structures and 3×3 shifted for energies, which are extrapolated from a Gaussian smearing of 0.2 eV. Each energy had a search for lower electronic states. rev-vdW-DF2's also tested for a magnet, and the other methods have spin only where it found one. Wavenumbers are with the slab held still, so by the reduced mass the stretch of a bond to one of its atoms is too low, by up to about half where that atom is much the lighter. Reactants and products are each at their lowest found, and apart, from runs that aren't among those timed here. Atoms count as bonded within 1.22 times the sum of their covalent radii plus 0.1 Å, and hollows of different stacking aren't told apart.", "search": "The learned potential PET-MAD began 18 scans and 40 guesses with the bonds half made, and refined the lowest, which it also tried at 24 other places. Another learned potential climbed from 32 copies of the lowest tops. DFT tried 2 of the lowest paths, and a lower one may exist. Moves between sites and conformers are taken to be faster than the step. One calculator jumped between all these structures, which is the likely cause of any warning on its trajectory's energy.", "known_errors": ["Against 15 barriers of small molecules on Ru, Rh, Ir and NiAl, derived from measurements (three are those of functionals that match molecular beams, one of them RPBE), the mean absolute error was 0.41 eV (46% of the mean size) in rev-vdW-DF2, 0.50 (55%) in r²SCAN+rVV10, 0.35 (39%) in optB88-vdW and 0.16 (18%) in RPBE. On average rev-vdW-DF2 put the 7 from the gas 0.56 eV (77%) too low, the 5 splittings on the surface 0.29 eV (31%) too low and the 3 recombinations 0.28 eV (22%) too high. In rev-vdW-DF2, 29 differences between them of over 0.2 eV (0.87 on average) were 58% off, and 86% had the right sign. So rev-vdW-DF2 missed our pass mark (0.2 eV and 25%, with differences under 50% off and 85% right in sign). RPBE met it. Trends between faces are barely tested. No measured case had a halogen, a precursor or a large ligand, or was on Mo or a silicide.", "In all 26 whole reactions that were checked against tabulated enthalpies (of metal halides, carbonyls and RuO₄), all four methods put the way from the gaseous precursor to the film too far uphill, by a mean 1.6 to 1.9 eV a molecule (47% to 57% of the mean size). Their spread doesn't show this error, and how it's shared among the steps is unknown.", "A random 162 steps were searched again on PET-MAD alone, about three times as hard and from another seed. In rev-vdW-DF2 its top was over 0.1 eV lower (about 14% of a typical barrier) in 24, and that much higher in 11. Only 10 of the lower ones were converged saddles that lead to the products, and those were at most 0.5 eV lower.", "As a test of the program alone, VASP made r²SCAN+rVV10 single points on the same structures for 1099 steps of smaller fragments without spin. Its barriers differed from our DFT code's by a mean 0.004 eV (0.6% of their mean size), and by at most 0.03."], "outcome": "The top is a saddle that was converged on DFT's forces, with a negative curvature along its mode. DFT relaxations from its two sides gave the structures before and after it. Those could stop at 0.05 eV/Å, so either may be a shelf and no true minimum.", "top_above_the_reactants_eV": {"rev-vdW-DF2": 0.83, "r²SCAN+rVV10": 0.93, "optB88-vdW": 0.82, "RPBE": 0.95, "range": "0.13 eV, 15% of their mean size (0.11 eV without RPBE)"}, "reaction_energy_eV": {"rev-vdW-DF2": 0.26, "r²SCAN+rVV10": 0.33, "optB88-vdW": 0.28, "RPBE": 0.47, "range": "0.21 eV, 63% of their mean size (0.07 eV without RPBE)", "signs": "agree"}, "rates": {"about": "By transition-state theory, at kT/h over the highest in free energy of the top and the two sides, with no tunnelling, diffusion or count of equivalent paths. Where two fragments meet, a constant is per site, and is to be multiplied by both coverages. The adsorbate's atoms vibrate harmonically on a rigid slab, with imaginary modes and those under 50 cm⁻¹ raised to that, which understates the entropy of what is loosely bound.", "°C": [200, 300, 400], "forward": {"rev-vdW-DF2_zero_point_change_to_the_top_eV": -0.03, "rev-vdW-DF2_prefactor_over_the_top_at_300_°C_per_s": "3.9e+12", "log10_rate_constant_per_s": {"rev-vdW-DF2": [4.0, 5.5, 6.6], "r²SCAN+rVV10": [2.9, 4.6, 5.8], "optB88-vdW": [4.1, 5.6, 6.7], "RPBE": [2.8, 4.5, 5.7], "range": [1.3, 1.1, 1.0], "range_without_RPBE": [1.2, 1.0, 0.9]}}, "backward": {"rev-vdW-DF2_zero_point_change_to_the_top_eV": -0.01, "rev-vdW-DF2_prefactor_over_the_top_at_300_°C_per_s": "2.5e+12", "log10_rate_constant_per_s": {"rev-vdW-DF2": [6.4, 7.5, 8.2], "r²SCAN+rVV10": [6.1, 7.2, 8.0], "optB88-vdW": [6.7, 7.7, 8.4], "RPBE": [7.4, 8.3, 8.9], "range": [1.3, 1.1, 0.9], "range_without_RPBE": [0.6, 0.5, 0.4]}}}, "in_rev-vdW-DF2": {"apart": {"Mo((CH3)3CN)*": "Mo to 7 Mo; N to 2 Mo", "Mo*": "Mo to 7 Mo", "(CH3)3CN*": "N to 4 Mo"}, "along_the_path": {"before": {"eV_against_the_top_on_the_structures_mesh": -0.82, "parting_Mo1–N15_Å": 2.07, "bonded": "Mo to 7 Mo; N to 2 Mo"}, "top": {"eV_against_the_top_on_the_structures_mesh": 0.0, "parting_Mo1–N15_Å": 3.23, "bonded": "Mo to 7 Mo; N to 2 Mo"}, "after": {"eV_against_the_top_on_the_structures_mesh": -0.3, "parting_Mo1–N15_Å": 3.73, "bonded": "Mo to 7 Mo; N to 4 Mo"}}, "at_the_top": {"bonds_to_the_slab_Å": {"Mo1–Mo(s)": [2.4, 2.58, 2.7, 2.74, 3.0, 3.01, 3.05], "N15–Mo(s)": [2.02, 2.08]}, "own_bonds_Å": {"C2–C6": 1.53, "C6–C7": 1.53, "C6–C11": 1.54, "C6–N15": 1.48}, "bader_charge_e": -1.01, "bader_charges_e": {"Mo1": -0.1, "C2": 0.01, "C6": 0.36, "C7": -0.06, "C11": 0.0, "N15": -1.16}, "work_function_eV": {"clean": 4.27, "with_it": 3.67}, "d_band_centre_of_the_bonded_atoms_when_clean_eV": -0.17, "largest_move_of_a_slab_atom_Å": 0.14, "wavenumbers_cm-1": "76i 67 82 101 115 126 207 214 227 262 297 336 363 410 456 488 536 761 875 889 916 922 986 999 1128 1179 1196 1304 1318 1343 1401 1410 1422 1429 1439 1461 2752 2843 2866 2891 2959 2961 2979 2988 3005", "structure_Å": "Mo1 0.00 0.00 0.84; C2 4.53 1.02 2.81; H3 4.48 -0.06 2.63; H4 4.77 1.21 3.87; H5 5.37 1.43 2.20; C6 3.23 1.72 2.40; C7 3.37 3.23 2.63; H8 3.49 3.47 3.69; H9 4.30 3.61 2.14; H10 2.47 3.77 2.27; C11 2.07 1.20 3.28; H12 1.99 0.10 3.17; H13 1.12 1.67 2.96; H14 2.24 1.43 4.34; N15 2.90 1.40 0.99; Mo(s) 0.08 0.04 -1.55; Mo(s) 0.91 -2.43 -0.68; Mo(s) 1.72 2.06 -0.60; Mo(s) -2.51 0.54 -0.70; Mo(s) 2.61 -0.39 0.10; Mo(s) -1.63 -1.84 0.08; Mo(s) -0.82 2.45 0.06"}}, "run_times": ["a search for a fragment's poses with the learned potential PET-MAD (99 atoms): 557 s on 16 vCPUs (AMD EPYC).", "a search for a step's saddles with the learned potential PET-MAD (99 atoms): 2,643 s on 16 vCPUs (AMD EPYC).", "rev-vdW-DF2 search for a saddle and its ends in our DFT code, with the learned potential PET-MAD choosing the steps (99 atoms): 1,244 s on 16 vCPUs (AMD EPYC).", "rev-vdW-DF2 relaxation of a slab in our DFT code (84 atoms): 71 s on 16 vCPUs (Intel Xeon).", "rev-vdW-DF2 single point on a slab in our DFT code, with a search for lower electronic states, 3 runs (84 to 99 atoms): 73 to 595 s each on 16 vCPUs (AMD EPYC, Intel Xeon).", "r²SCAN+rVV10 single point on a slab in our DFT code, with a search for lower electronic states, 2 runs (84 to 99 atoms): 220 to 348 s each on 16 vCPUs (AMD EPYC, Intel Xeon).", "optB88-vdW single point on a slab in our DFT code, with a search for lower electronic states, 2 runs (84 to 99 atoms): 70 to 150 s each on 16 vCPUs (AMD EPYC, Intel Xeon).", "RPBE single point on a slab in our DFT code, with a search for lower electronic states, 2 runs (84 to 99 atoms): 80 to 99 s each on 16 vCPUs (AMD EPYC).", "searches for saddles and their ends with a learned potential, and not DFT (99 atoms): 30 s on one shared H100.", "rev-vdW-DF2 force constants of an adsorbate by finite differences in our DFT code, 3 runs (99 atoms): 1,338 to 1,837 s each on 16 vCPUs (Intel Xeon)."]}